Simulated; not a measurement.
{"material": "amorphous Si₂₂Zr₁₈Zn₆Te₅₄ oxide", "family": "optical oxide films and glasses", "design": {"base": "Te", "second": "Si", "second_percent": 22, "third": "Zr", "third_percent": 18, "fourth": "Zn", "fourth_percent": 6}, "nominal_atomic_percent": {"O": 65.99, "Si": 7.48, "Te": 18.37, "Zn": 2.04, "Zr": 6.12}, "method": "One cell of this glass, which learned potentials quenched from the melt and DFT then relaxed. One cell's values scatter about the glass's. Springs kept the hot anions from pairing. So fast a quench leaves more disorder than a real glass has, and the composition may really crystallise or unmix. VASP then calculated the cells in r²SCAN+rVV10 at one k-point, without spin. A cell counts as relaxed if no force is over 0.15 eV/Å. A learned potential proposes how the ions follow a strain or a field, and directions in which it slides are pinned. That can leave one cell's modulus a fifth too high. The moduli are Voigt's averages, an upper bound. Neighbours are counted within 1.32 times the cation's usual distance to its three nearest anions, and their means are over the cations. The mean bond length averages each kind of bond's median. The formation energy is from the elements' crystals and molecules, whose runs had their own cutoff and k-meshes, with no correction. The electrons' responses are plain r²SCAN's. The spectrum is of independent electrons on a finer mesh, with the empty bands raised by HSE06's shift. Tauc's line is fitted where α is 30,000 to 200,000 per cm, and no gap is given where it ends well below the cells' lowest transitions. The index is at 633 nm, from ε∞ in a finite field, with that spectrum's dispersion.", "check_against_measurements": {"summary": "Against measurements on dense films and bulk glasses of oxides and oxynitrides, this method's mean error, and its root-mean-square error in a change, were: density 1% low and 5% (45 cases); Young's modulus 18% low and 21% (29 cases); index 1% high and 3% (34 cases); dielectric constant κ 3% low and 37% (76 cases); Tauc gap 13% low and 23% (31 cases, and 1 with no value). Over amorphous materials of all sorts, they were 1% high and 2% for 50 bond lengths, and 1% high and 13% for 53 coordination numbers. No formation energy or thermal conductivity was compared.", "properties": {"density": {"bar": "met", "least_change_taken_as_resolved": "12%"}, "Young's modulus": {"bar": "missed, with an error in a change of 21% (23% among films), against a bar of 11% and 64% for predicting no change", "least_change_taken_as_resolved": "26%"}, "refractive index": {"bar": "missed, with an error in a change of 4.1% among films, against a bar of 3.5% and 19% for predicting no change", "least_change_taken_as_resolved": "7%"}, "dielectric constant κ": {"bar": "missed, with an error in a change of 37% (45% among films), against a bar of 15% and 90% for predicting no change", "least_change_taken_as_resolved": "57%"}, "Tauc gap": {"bar": "missed, with an error in a change of 23%, against a bar of 9% and 39% for predicting no change", "least_change_taken_as_resolved": "26%"}, "mean bond length": {"bar": "missed, with an error in a change of 2.7% among films, against a bar of 2% and 22% for predicting no change", "least_change_taken_as_resolved": "4%"}, "mean coordination number": {"bar": "missed, with an error in a change of 13% (15% among films), against a bar of 10% and 69% for predicting no change", "least_change_taken_as_resolved": "17%"}}}, "atoms_in_the_cell": {"O": 64, "Si": 7, "Te": 18, "Zn": 2, "Zr": 6}, "density_g_per_cm3": 4.749, "mean_coordination": 4.364, "mean_bond_length_angstrom": 1.929, "formation_energy_ev_per_atom": -1.97, "failures": ["It gave no elastic constants. They came out unstable, which this method's noise can cause."], "structure_from_the_learned_potential": {"cubic_cell_side_angstrom": 11.302, "positions_angstrom": {"O": [[1.261, 3.03, 0.455], [6.325, 10.876, 9.662], [7.847, 1.789, 10.459], [3.616, 8.231, 1.462], [10.487, 9.777, 7.393], [0.955, 0.972, 2.216], [0.965, 4.355, 7.929], [4.711, 1.377, 10.724], [10.451, 9.542, 4.763], [2.909, 8.822, 5.653], [9.909, 8.432, 0.542], [6.107, 7.175, 3.173], [2.317, 10.262, 0.359], [4.095, 5.273, 4.513], [6.69, 9.502, 4.8], [9.068, 7.222, 5.088], [6.678, 5.444, 0.237], [0.193, 6.995, 7.039], [10.596, 0.403, 9.167], [4.009, 10.075, 3.536], [9.937, 1.957, 1.217], [10.386, 2.932, 10.092], [6.172, 4.165, 8.239], [3.006, 1.596, 6.252], [2.326, 10.608, 7.441], [11.082, 6.053, 9.599], [9.678, 5.171, 7.093], [0.419, 9.264, 9.636], [2.011, 3.873, 5.751], [7.925, 10.277, 0.551], [8.859, 3.059, 5.156], [8.112, 5.762, 9.296], [4.036, 8.106, 7.972], [10.654, 5.003, 4.446], [0.525, 9.555, 2.547], [3.431, 3.848, 8.93], [3.854, 8.701, 10.233], [7.266, 4.334, 3.362], [1.411, 11.183, 4.664], [5.163, 1.834, 8.282], [7.236, 2.368, 1.422], [2.616, 6.437, 8.734], [5.005, 10.478, 6.72], [8.487, 8.879, 2.89], [7.097, 5.502, 6.113], [5.491, 6.626, 9.493], [8.834, 6.077, 2.746], [4.954, 3.071, 2.873], [6.011, 0.498, 2.36], [4.906, 10.385, 0.74], [7.473, 7.861, 10.84], [9.102, 9.553, 9.615], [4.196, 1.102, 4.259], [5.303, 3.361, 5.77], [2.336, 3.092, 3.044], [7.162, 8.793, 7.549], [1.184, 7.709, 0.562], [3.347, 6.328, 11.007], [2.48, 6.068, 2.27], [8.647, 2.389, 7.69], [11.044, 2.169, 6.416], [1.557, 1.922, 9.21], [9.14, 0.502, 5.796], [1.647, 6.56, 4.845]], "Si": [[10.482, 10.121, 8.995], [2.632, 7.031, 0.973], [3.951, 7.195, 9.549], [3.691, 9.423, 0.354], [6.952, 6.405, 10.286], [8.587, 9.015, 11.066], [9.398, 2.078, 6.337]], "Te": [[5.393, 4.995, 6.651], [0.657, 2.883, 2.229], [9.964, 6.735, 8.182], [9.103, 9.906, 6.057], [6.543, 8.977, 2.97], [11.256, 11.085, 3.524], [0.403, 9.488, 0.427], [4.671, 0.152, 9.085], [5.716, 8.701, 6.46], [2.195, 8.723, 7.416], [9.832, 7.563, 3.385], [0.284, 1.494, 10.531], [4.096, 0.337, 2.458], [8.847, 3.061, 0.149], [3.243, 6.839, 3.934], [6.68, 2.494, 3.283], [1.54, 5.058, 9.578], [5.05, 3.24, 9.662]], "Zn": [[8.225, 4.114, 8.181], [6.955, 5.772, 2.044]], "Zr": [[8.658, 5.039, 4.763], [3.57, 3.086, 4.619], [6.67, 0.477, 0.266], [1.505, 2.416, 7.234], [3.27, 10.961, 5.497], [0.536, 5.282, 5.94]]}}, "structure_relaxed_by_dft": {"cubic_cell_side_angstrom": 11.363, "positions_angstrom": {"O": [[1.227, 3.065, 0.512], [6.397, 10.985, 9.698], [7.911, 1.766, 10.543], [3.645, 8.286, 1.452], [10.571, 9.874, 7.454], [0.953, 0.994, 2.296], [1.019, 4.411, 7.97], [4.736, 1.374, 10.733], [10.394, 9.605, 4.815], [2.836, 8.891, 5.713], [9.962, 8.478, 0.482], [6.171, 7.17, 3.178], [2.311, 10.292, 0.34], [4.078, 5.295, 4.528], [6.756, 9.483, 4.796], [9.092, 7.187, 5.111], [6.759, 5.495, 0.223], [0.235, 7.07, 7.079], [10.689, 0.44, 9.219], [3.986, 10.144, 3.557], [9.958, 1.979, 1.246], [10.42, 2.943, 10.188], [6.176, 4.171, 8.272], [3.003, 1.61, 6.274], [2.363, 10.692, 7.514], [11.225, 6.106, 9.64], [9.823, 5.215, 7.163], [0.403, 9.338, 9.724], [2.011, 3.89, 5.791], [7.944, 10.313, 0.554], [8.978, 3.042, 5.179], [8.145, 5.808, 9.308], [4.059, 8.165, 8.0], [10.738, 5.009, 4.496], [0.509, 9.62, 2.596], [3.445, 3.831, 8.911], [3.874, 8.744, 10.275], [7.358, 4.301, 3.34], [1.342, 11.238, 4.729], [5.177, 1.836, 8.312], [7.243, 2.353, 1.433], [2.672, 6.449, 8.772], [5.007, 10.502, 6.656], [8.536, 8.849, 2.861], [7.225, 5.372, 6.186], [5.518, 6.648, 9.549], [8.933, 6.082, 2.766], [5.001, 3.098, 2.942], [5.978, 0.513, 2.365], [4.918, 10.45, 0.705], [7.524, 7.92, 10.843], [9.144, 9.674, 9.658], [4.12, 1.116, 4.233], [5.294, 3.379, 5.81], [2.327, 3.14, 3.056], [7.085, 8.768, 7.587], [1.187, 7.765, 0.586], [3.345, 6.386, 11.058], [2.508, 6.125, 2.281], [8.682, 2.456, 7.737], [11.118, 2.183, 6.527], [1.53, 2.006, 9.294], [9.212, 0.513, 5.899], [1.654, 6.586, 4.838]], "Si": [[10.549, 10.215, 9.063], [2.648, 7.089, 0.977], [3.986, 7.241, 9.583], [3.703, 9.478, 0.334], [7.002, 6.451, 10.317], [8.631, 9.077, 11.092], [9.472, 2.099, 6.412]], "Te": [[5.472, 5.005, 6.666], [0.644, 2.897, 2.28], [10.097, 6.779, 8.232], [9.153, 10.003, 6.171], [6.611, 8.966, 2.979], [11.29, 11.14, 3.544], [0.391, 9.517, 0.436], [4.729, 0.159, 9.145], [5.695, 8.728, 6.44], [2.217, 8.812, 7.496], [9.88, 7.584, 3.45], [0.278, 1.529, 10.601], [4.071, 0.321, 2.462], [8.884, 3.058, 0.157], [3.249, 6.857, 3.949], [6.712, 2.48, 3.287], [1.596, 5.088, 9.616], [5.062, 3.254, 9.661]], "Zn": [[8.274, 4.208, 8.168], [7.048, 5.778, 2.039]], "Zr": [[8.738, 5.011, 4.748], [3.564, 3.107, 4.639], [6.705, 0.469, 0.279], [1.533, 2.451, 7.298], [3.233, 11.03, 5.519], [0.564, 5.331, 5.981]]}}, "run_times": ["melt and quench on the learned potential PET-MAD-S 1.6 (with VASP's single points, to correct its pressure), 6 runs (97 to 100 atoms): 4,126 to 6,686 s each on 4 vCPUs (AMD EPYC, Intel Xeon).", "r²SCAN+rVV10 relaxation in VASP, 6 runs (97 to 100 atoms): 839 to 2,145 s each on 16 vCPUs (AMD EPYC).", "r²SCAN response to a field in VASP, 4 runs (97 to 100 atoms): 1,372 to 2,965 s each on 16 vCPUs (AMD EPYC, Intel Xeon).", "r²SCAN+rVV10 force constants in VASP, 4 runs (97 to 100 atoms): 1,078 to 1,229 s each on 16 vCPUs (AMD EPYC, Intel Xeon).", "r²SCAN+rVV10 elastic constants in VASP, 5 runs (97 to 100 atoms): 2,184 to 2,516 s each on 16 vCPUs (AMD EPYC, Intel Xeon).", "HSE06 levels in VASP, 4 runs (97 to 100 atoms): 234 to 258 s each on 16 vCPUs (AMD EPYC).", "r²SCAN optical spectrum in VASP, 4 runs (97 to 100 atoms): 710 to 913 s each on 16 vCPUs (AMD EPYC, Intel Xeon).", "r²SCAN+rVV10 elastic constants in VASP, with no result: 1,677 s on 16 vCPUs (AMD EPYC)."]}